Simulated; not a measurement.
{"formula": "Co23B6", "space_group": "Fm-3m", "property": "optical response and colour of a metal", "method": {"name": "r²SCAN", "program": "dft", "known_error": "In our tests on 21 metals, its reflectance near 633 nm missed the measured one by 4 percentage points in the median, but by 19 to 28 in copper, TiN and AuAl₂, and in an earlier test by 38 in VN."}, "notes": ["The spectrum is that of independent particles, without local fields or spin–orbit coupling. The free electrons' damping isn't calculated, but taken as 0.1 eV. The transitions between bands are smeared by 0.1 eV, and their lifetimes, which would smooth peaks and dips, are left out.", "A reflectance is a flat surface's at normal incidence, and the colour is that of its mirror reflection in daylight. They and ε are means over polarisations. The film is free-standing and has that mean ε, and the sunlight is AM1.5G. The sphere is far smaller than the wavelength, and a value for a range is a mean over photon energy.", "These are the figures of the magnetic order that is given, and can change much with that order. The plasma energy and colour can be far off if the moments are false.", "The lowest plasmon is taken as the first energy at which ε₁ rises through zero with an ε₂ under 2, or under 5 if that zero is sharp. The strongest peak of energy loss can lie far higher. Over 8 eV ε₁ often grazes zero, so the plasmon can be many eV wide, and another zero could have counted. Its energy hasn't been tested against measurement.", "The remaining notes are on the crystal's structure and ground state.", "r²SCAN puts the magnetic metals Cr, Fe and Co too low in energy beside many of their compounds, so one that has been made can seem unstable, most of all where that element is among its competing phases.", "r²SCAN can give a metal moments that are too large, or that the real one lacks, and can choose the wrong order."], "values": {"unscreened_plasma_energy_of_free_electrons_eV": 2.91, "lowest_plasmon_eV": 17.41, "interband_onset_eV": null, "reflectance_percent": {"450 nm": 57, "550 nm": 61, "633 nm": 61, "650 nm": 61}, "permittivity_at_633_nm": {"ε1": -5.4, "ε2": 24}, "interband_ε2": {"0.5 eV": 103, "0.75 eV": 70, "1 eV": 62, "1.25 eV": 45, "1.5 eV": 31, "2 eV": 23, "3 eV": 15, "5 eV": 7.0}, "plasmonic_quality_−ε1/ε2_at_633_nm": 0.23, "colour_CIELAB": {"L*": 82, "a*": 0, "b*": 3, "C*": 3}, "sunlight_absorbed_by_an_opaque_piece_percent": 35, "daylight_through_a_10_nm_film_percent": 20, "absorption_of_a_small_sphere_in_water_um2_per_um3": {"400 to 700 nm": 14, "700 to 1350 nm": 3.8}, "mean_interband_ε2_from_800_to_2500_nm": 58}, "structure": {"cell": {"a": 10.373}, "sites": [["Co", "4a", 0, 0, 0], ["Co", "8c", 0.25, 0.25, 0.25], ["Co", "32f", 0.3798, 0.3798, 0.3798], ["Co", "48h", 0, 0.1706, 0.1706], ["B", "24e", 0.2759, 0, 0]], "relaxed_in": "r²SCAN", "starting_structure": "a measured one from the Crystallography Open Database"}, "ground_state": {"method": "r²SCAN", "program": "dft", "energy_above_hull_meV_per_atom": 34, "magnetic_order": "ferromagnetic"}, "notes_on_the_results": {"notes": ["The DFT code found the electrons' ground state again for the spectrum, with its own PAW datasets, at the structure that an earlier build had relaxed. The spectrum's ε₁ includes, at each photon energy, the part from the empty bands above those that are summed, and from the atoms' cores where their datasets allow that.", "The mean ε₁ first rises through zero at 9.62 eV, but with an ε₂ of 2.6 that is too damped to count as a plasmon. With such a loss a zero counts only if its width is under a fifth of its energy, and this one's width is 5.96 eV. The lowest zero that is sharp, or has little loss, is the plasmon at 17.41 eV.", "The mean ε₂ of the transitions between bands is already over 1 at 0.3 eV, the lowest energy that is looked at, so no onset is given. A clear window, in which it stays under 1 just above the plasmon, is looked for only where the plasmon lies under 5 eV.", "The absorption of a small sphere of it in water has no strong, clear peak between 0.5 and 5 eV, but rises to 75 μm² per μm³ by 5 eV. The sphere's plasmon needs ε₁ near −3.5 and a small ε₂.", "ε₁ only grazes zero at the plasmon of 17.41 eV, so a small change in ε₁ would remove that crossing. From 17.26 eV, where it turns negative, up to the plasmon, it stays within 0.01 of zero. At energies just above the plasmon it stays under 0.01, and it turns negative again at 17.54 eV. Its widest positive stretch after that is from 21.94 eV to the spectrum's end, at 24.00 eV."]}, "run_times": {"this_property": ["r²SCAN single point with independent-particle optics (29 atoms, 7×7×7 k-mesh, 211 empty bands, k·p interpolation between the k-points, spin-polarised): 92 s on 16 vCPUs (Intel Xeon)."]}}